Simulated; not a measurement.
{"formula": "ZnSe", "space_group": "P6_3mc", "property": "point defect", "of": {"defect": "Zn on Se's site"}, "method": {"name": "r²SCAN supercell at one k-point, searched from several starting structures in PBEsol, corrected for its size, and set against HSE06's band edges", "program": "VASP 6.6.1, with our DFT code for the band edges and the permittivity, and pydefect 0.10.1 for the correction", "known_error": "This sort of defect wasn't checked systematically, but donors' levels deeper than 0.1 eV were 0.4 eV from measured ones on average, and anion vacancies' 0.6 eV; formation energies were 0.5 eV off for Schottky and Frenkel pairs, nearly all in halides, and a like calculation of neutral oxygen vacancies was 0.8 eV off."}, "notes": ["Charges from +2 to −4 were calculated, in a supercell of 48 atoms whose images lie 10.4 Å apart. There, at one mean-value k-point, away from Γ, VASP relaxed 19 defect structures with PBEsol, and then, with r²SCAN, the best at each charge that the defect held. A relaxation stops, often at its first step in the second functional, once it is predicted to gain under 4 meV more in the first or 8 meV in the second, and that gain is counted. One that runs out of steps may have up to 50 meV left. The size correction (after Kumagai and Oba) uses a static permittivity of 9.1 to 9.6 by axis.", "The remaining notes are on the crystal's structure and ground state.", "The gap in r²SCAN is typically 20 to 30% too narrow, by our tests."], "caution": "Some of these results are doubtful; see the notes after them.", "values": {"host_band_gap_eV": 2.46, "stable_charges": [2, 1, 0, -1], "transition_levels": [{"charges": "+2/+1", "above_valence_band_eV": 1.25, "below_conduction_band_eV": 1.21}, {"charges": "+1/0", "above_valence_band_eV": 1.46, "below_conduction_band_eV": 0.99}, {"charges": "0/-1", "above_valence_band_eV": 2.03, "below_conduction_band_eV": 0.43}], "formation_energy_with_fermi_level_at_valence_band_top_eV": {"+2": 0.2, "+1": 1.44, "0": 2.9, "-1": 4.93, "-2": 7.55}, "formation_energy_with_fermi_level_in_mid_gap_eV": 2.65, "growth_for_these_energies": {"favours_the_defect": "most", "chemical_potentials_from_elements_at_0_K_eV": {"Zn": 0.0, "Se": -1.69}, "in_equilibrium_with": ["elemental Zn"]}, "opposite_growth": {"chemical_potentials_from_elements_at_0_K_eV": {"Zn": -1.69, "Se": 0.0}, "in_equilibrium_with": ["elemental Se"], "adds_to_formation_energy_eV": 3.39}, "unpaired_electrons": {"+2": 0, "+1": 1, "0": 0, "-1": 1}, "capture_of_a_carrier": {"charge_before": 1, "captures": "hole", "zero_phonon_line_eV": 1.25, "relaxation_energy_eV": 0.52, "mean_phonon_energy_meV": 17, "huang_rhys_factor": 30.4, "classical_barrier_to_nonradiative_capture_eV": 0.26, "emission_peak_if_radiative_eV": 0.73, "emission_width_at_300_K_eV": 0.39}}, "structure": {"cell": {"a": 4, "c": 6.57}, "sites": [["Zn", "2b", "1/3", "2/3", 0], ["Se", "2b", "1/3", "2/3", 0.374]], "relaxed_in": "r²SCAN", "starting_structure": "a measured one from the Crystallography Open Database"}, "ground_state": {"method": "r²SCAN", "program": "our DFT code", "energy_above_hull_meV_per_atom": 0, "magnetic_order": "none"}, "notes_on_the_results": {"notes": ["Aligned by the mean electrostatic potential, HSE06's valence-band top lies 0.33 eV below r²SCAN's, and its conduction-band bottom 0.21 eV above r²SCAN's, whose gap is 1.92 eV with the supercell's settings. Unless it is said below, a deep level stays put while those edges move, so its depth changes by that edge's shift.", "At a charge of −1, with one unpaired electron and 63% of the atoms' spin on three Zn, it has 4 Zn at 2.37 to 2.50 Å, where Se had 4 Zn at 2.45 Å, and lies 0.3 Å off the site, and 2 Zn atoms have moved 0.8 Å off their sites. At a charge of 0, it has 4 Zn at 2.47 to 2.51 Å, where Se had 4 Zn at 2.45 Å, and lies 0.3 Å off the site, and 2 Zn atoms have moved 0.7 to 0.8 Å off their sites. At a charge of +1, with one unpaired electron and 62% of the atoms' spin on three Zn, it has 4 Zn at 2.48 to 2.87 Å, where Se had 4 Zn at 2.45 Å. At a charge of +2, it has 4 Zn at 2.82 to 2.96 Å, where Se had 4 Zn at 2.45 Å.", "At a charge of −2 it or the atoms near it can rearrange, but the best such structure that was found misses being stable by 0.16 eV where it comes nearest: it has 4 Zn at 2.27 to 2.42 Å, where Se had 4 Zn at 2.45 Å, and lies 0.5 Å off the site, and one Zn atom has moved 1.0 Å off its site.", "At a charge of +1 the defect can capture a hole from the valence-band top, which frees 1.25 eV. The atoms then move, by 5.3 amu^½ Å in mass-weighted distance, and give 0.52 eV to phonons, so the emission peaks at 0.73 eV. Of that relaxation, 0.09 eV is the correction for the cell's size, mostly for the ions' polarisation beyond it. The motion and its forces are only those within the cell. By the forces that set off that motion, the phonons' mean energy is 17 meV, and so the Huang–Rhys factor is 30. That makes the band 0.22 eV wide at half its height in the cold, and 0.39 eV at 300 K. The two states' parabolas cross 0.26 eV up, which is the classical barrier to capture without light. Any error in HSE06's gap passes into these energies. Stiff modes rule the phonons' mean energy, so the Huang–Rhys factor is a lower bound. In our tests in GaN, this method's emission peaks were 0.15 to 0.9 eV too low.", "With the Fermi level at the valence-band top, the formation energy is 11.14 eV at a charge of −3 and 15.44 eV at −4. By these runs those charges are never stable, and in a larger cell the defect may not keep them.", "The charge +1 is stable by only 0.11 eV, which is within this method's error, so it may not be stable at all. Only the nearest neighbours are listed, so longer bonds may be left out. HSE06 often makes so wide a gap too narrow, by a few tenths of an eV or, in the widest, by over 2 eV, so levels may lie further from one edge or both than is given, and one just inside the true gap may be missed. The edges' error also passes into the formation energies of charged states, and of those with a shallow or localised carrier.", "Another form of this crystal is 4 meV per atom lower, so this one may be unstable to a distortion that this supercell can't hold."]}, "run_times": {"this_property": ["Our DFT code, r²SCAN single point (4 atoms, 144 k-points): 6 s on 4 vCPUs (AMD EPYC).", "Our DFT code, HSE06 single point (4 atoms, 144 k-points): 9 s on 16 vCPUs (AMD EPYC).", "Our DFT code, r²SCAN single point with band energies (4 atoms, 245 k-points, bands at 4 k-points): 7 s on 4 vCPUs (AMD EPYC).", "Our DFT code, r²SCAN DFPT Γ-point phonons, permittivity and Born charges with their ground state (4 atoms, 196 k-points, further k-points of its own for the field's response): 37 s on 4 vCPUs (AMD EPYC).", "pydefect, finite-size charge corrections, 24 runs: 2 to 3 s each on 4 vCPUs, summing to 53 s.", "Its runs, timed or not, include those on the perfect crystal, and any on an element, but not those behind its hull of competing phases."]}}